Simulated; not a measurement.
{"formula": "CsNaTcI6", "space_group": "P312", "property": "magnetic ground state among collinear orders", "method": {"name": "r²SCAN+rVV10", "program": "dft", "known_error": "On insulators without a U in our tests, it told rightly whether a magnet has a net moment or is an antiferromagnet in 124 of 135, missed measured ordered moments by 0.4 μB on average, and gave an order to 9 of 22 that really have none. Its competing phases and elements may have used any of our builds. Put on one zero, their energies agreed within 0.13 meV per atom in nine of ten, but about one magnetic run in fifty ended in another state."}, "notes": ["The moments are spins alone, and a site's is that within a sphere whose radius is about 0.4 of its atom's shortest bond. That holds only a third to three quarters of a 4d or 5d ion's spin.", "The values with spin–orbit coupling rest on a further run, with no atom moved and the spins started along c. All the others leave it out.", "Without a U, the gap in r²SCAN+rVV10 of a compound with moments on an open d shell can be several times too narrow.", "With spin–orbit coupling a gap in r²SCAN+rVV10 is usually too narrow, so it needn't be nearer the real one than the gap without."], "caution": "Some of these results are doubtful; see the notes after them.", "structure": {"cell": {"a": 7.645, "c": 8.29}, "sites": [["Cs", "1a", 0, 0, 0], ["Na", "1d", "1/3", "2/3", 0.5], ["Tc", "1f", "2/3", "1/3", 0.5], ["I", "6l", 0.3809, 0.0369, 0.6937]], "relaxed_in": "r²SCAN+rVV10", "starting_structure": "a calculated one from the Alexandria database"}, "values": {"magnetic_order": "antiferromagnetic", "kind_of_order_is_decided_in_this_method": true, "net_moment_μB_per_formula_unit": 0.0, "site_moments_μB": {"Tc": [2.35, -2.35]}, "with_spin_orbit": {"sizes_of_spin_moments_μB": {"Tc": 2.34}}, "without_it_on_the_same_k_points": {"sizes_of_spin_moments_μB": {"Tc": 2.35}}, "list_of_orders": [{"order": "the ground state's order (spins opposed in 2/3 of the Tc–Tc pairs at 7.64 Å and all at 8.29 Å)", "energy_meV_per_magnetic_atom": -4.1}, {"order": "spins opposed in 2/3 of the Tc–Tc pairs at 7.64 Å and none at 8.29 Å", "energy_meV_per_magnetic_atom": -3.6}, {"order": "spins opposed in none of the Tc–Tc pairs at 7.64 Å and all at 8.29 Å", "energy_meV_per_magnetic_atom": -1.0}, {"order": "parallel spins", "energy_meV_per_magnetic_atom": 0}]}, "ground_state": {"method": "r²SCAN+rVV10", "program": "dft", "energy_above_hull_meV_per_atom": 101}, "notes_on_the_results": {"notes": ["By their coarse meshes of k-points, the list's energies can be several meV off.", "Spins are opposed in 2/3 of the Tc–Tc pairs at 7.64 Å and in all at 8.29 Å. The spins form alternating (101) layers, 5.2 Å apart. With its spins parallel, the net moment is 3.00 μB per formula unit, which counts the spin outside the spheres too.", "This is the lowest state found from five collinear starts. The list's distances and energies, per Tc, are from rougher runs with fewer k-points, on the structure relaxed from parallel spins. With the full k-points, and relaxed only where that promised a gain, this state lies 4.1 meV per Tc below parallel spins. Relaxing this order promised next to no gain, so its structure is the one to which the parallel start relaxed. The list leaves out the state without moments, which lies at +1478.", "The ground state's band edges weren't searched for again with spin–orbit coupling, so its gap with that may be too wide."]}}